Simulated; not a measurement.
{"formula": "BaCuSeF", "space_group": "P4/nmm", "property": "the gap and the moments in a hybrid functional", "method": {"name": "a hybrid functional, starting from the crystal as relaxed in r²SCAN", "program": "dft", "settings": {"hybrid": "PBE0"}, "run_in": "PBE0", "as_run": ["The DFT code calculated the crystal as relaxed in r²SCAN, with no atom moved, in PBE0, which has 25% exact exchange at every range, with the rest of exchange and correlation from PBE."], "in_general": "Bands and any moments are made self-consistent in the hybrid from the ground state's magnetic order, with atoms held and without spin–orbit coupling. The less a crystal screens, the more exact exchange it needs. In our tests against 125 nonmagnetic solids' measured gaps, HSE06 was mostly nearer where PBE0 gave under 5 eV, which averaged 0.5 too wide. PBE0 was nearer above. Beyond 6.5 eV both fell short. The DFT code gives the levels and the moments, and our own scripts find the band edges among them."}, "notes": ["The DFT code calculated the crystal as relaxed in r²SCAN, with no atom moved, in PBE0, which has 25% exact exchange at every range, with the rest of exchange and correlation from PBE."], "structure": {"origin_choice": 2, "cell": {"a": 4.221, "c": 9.17}, "sites": [["Ba", "2c", 0.25, 0.25, 0.3288], ["Cu", "2a", 0.75, 0.25, 0], ["Se", "2c", 0.25, 0.25, 0.8483], ["F", "2b", 0.75, 0.25, 0.5]], "relaxed_in": "r²SCAN", "starting_structure": "a calculated one from the Materials Project"}, "values": {"band_gap_by_PBE0_in_eV": 3.24}, "notes_on_the_results": {"notes": ["Band gap (PBE0): 3.24 eV, direct, at Γ. r²SCAN's own gap is 1.73 eV, and direct."]}, "run_times": {"this_calculation": ["PBE0 single point (8 atoms, 64 k-points): 14 s on 16 vCPUs (Intel Xeon)."]}}